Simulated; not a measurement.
{"material": "amorphous In₁₀Ge₅S₈₅", "nominal_atomic_percent": {"Ge": 5.0, "In": 10.0, "S": 85.0}, "how_its_cells_were_made": "A learned potential (a NEP) cooled 6 melts of about 100 atoms (starting temperature 1200 K) at 0.7 K/ps, under 0.3 GPa, and another, PET-MAD, annealed them. VASP, in r²SCAN+rVV10 without spin, then relaxed each glass's atoms and volume at 0 K. The melts were cooled under a load, which was chosen to bring six trial glasses near their measured densities. So fast a quench leaves more disorder than a real glass has, and the composition may really crystallise or unmix.", "cell": "Number 3 of 6. One cell's values scatter about the glass's.", "atoms_in_the_cell": {"Ge": 5, "In": 10, "S": 85}, "structure": {"method": "A learned potential's quench, last relaxed in r²SCAN+rVV10 by our DFT code.", "cubic_cell_side_angstrom": 13.815, "positions_angstrom": {"Ge": [[12.35, 1.12, 6.89], [1.75, 5.63, 11.98], [8.21, 8.0, 12.62], [7.28, 13.08, 10.52], [4.14, 4.47, 10.77]], "In": [[12.39, 8.37, 3.89], [9.43, 10.66, 2.19], [6.53, 11.13, 13.75], [12.37, 11.8, 5.18], [8.29, 8.77, 8.99], [8.6, 7.28, 2.33], [10.11, 12.27, 8.19], [11.92, 8.7, 7.96], [8.93, 9.6, 5.5], [7.9, 0.43, 0.62]], "S": [[4.36, 11.34, 11.05], [2.97, 13.75, 13.01], [2.2, 11.54, 1.53], [4.38, 3.24, 8.86], [2.52, 3.98, 5.13], [4.79, 13.76, 6.04], [10.54, 0.9, 2.85], [4.44, 7.9, 8.06], [12.85, 3.34, 6.72], [12.28, 11.2, 7.64], [1.54, 0.61, 8.01], [8.15, 10.89, 7.51], [0.03, 9.26, 0.09], [6.17, 1.77, 1.86], [6.86, 0.12, 6.26], [1.6, 9.85, 8.32], [4.82, 1.44, 9.71], [6.08, 3.62, 1.05], [10.3, 5.19, 7.76], [1.87, 6.47, 0.24], [10.11, 0.66, 13.35], [13.71, 7.0, 8.34], [2.5, 13.55, 1.17], [6.23, 4.58, 11.67], [7.48, 7.54, 6.88], [8.73, 10.09, 13.29], [11.57, 11.92, 1.24], [13.02, 9.66, 12.03], [13.27, 0.28, 5.08], [13.1, 4.01, 1.07], [8.26, 2.56, 4.72], [13.61, 12.84, 12.34], [2.43, 3.09, 1.83], [0.22, 6.45, 3.94], [1.19, 0.39, 11.94], [7.41, 12.27, 2.01], [7.38, 4.23, 3.91], [10.31, 2.83, 2.34], [11.06, 3.54, 11.52], [4.04, 10.82, 2.18], [6.39, 13.37, 12.56], [9.43, 12.72, 10.56], [4.84, 6.26, 4.31], [3.42, 6.37, 2.92], [4.41, 4.49, 5.54], [1.88, 7.64, 3.51], [10.81, 7.96, 5.8], [9.6, 3.99, 12.97], [6.93, 1.37, 9.67], [11.08, 4.17, 6.13], [1.86, 12.76, 6.85], [13.45, 6.13, 11.58], [4.16, 11.21, 4.17], [6.18, 2.96, 12.86], [13.45, 0.52, 8.78], [10.4, 5.69, 13.77], [1.9, 8.49, 13.65], [10.2, 0.72, 7.13], [10.12, 2.64, 9.97], [6.9, 7.92, 10.84], [13.8, 10.32, 3.94], [7.54, 9.24, 3.46], [3.22, 6.49, 10.55], [5.94, 11.4, 9.73], [9.98, 11.69, 4.48], [12.97, 5.61, 9.65], [8.86, 5.61, 4.18], [1.71, 8.81, 6.55], [2.89, 7.12, 7.02], [10.81, 8.44, 1.94], [9.03, 4.03, 8.85], [5.79, 8.75, 6.77], [7.17, 2.12, 6.43], [12.0, 3.94, 2.82], [11.43, 0.06, 0.99], [7.1, 6.93, 0.4], [2.63, 2.4, 3.75], [2.6, 3.53, 12.07], [4.68, 10.02, 12.59], [0.6, 2.44, 1.12], [0.31, 11.11, 11.18], [10.51, 8.9, 9.91], [2.9, 11.41, 8.03], [10.29, 7.09, 12.28], [4.35, 13.33, 4.12]]}}, "density": {"method": "The volume that VASP's r²SCAN+rVV10 gave after the learned potential's quench.", "known_error": "It was about 4% under the measured density in 32 chalcogenide glasses and films.", "g_per_cm3": 2.67}, "thermal_conductivity": {"method": "Calculated by the harmonic theory of Allen and Feldman, in r²SCAN+rVV10 without spin, by our plane-wave PAW DFT code. That relaxed the cell's atoms again at its volume, to 0.003 eV/Å, and found its force constants by perturbation theory, at 300 eV and Γ. They were interpolated to 4×4×4 wavevectors. The long-ranged forces of the Born charges are left out in this cell, where the filled and empty levels at that k-point, which may be a defect's, lie within 0.5 eV, and the levels there are smeared by 0.05 eV. A mode's diffusivity sums its couplings to the others by the heat flux, and we gave that sum's delta function a Gaussian's standard deviation of 0.63 meV, which is four spacings of the lower half of the modes. The modes have Bose–Einstein statistics, and the structure is frozen at every temperature. Anharmonicity, the long free paths of sound waves, any electrons' heat and a film's interfaces are left out.", "known_error": "It usually reads low, and it failed its check on changes. For about 35 chalcogenide glasses and films at room temperature, it gave a median of about 0.75 of the measured value, and 0.6 to 1.15 for eight in ten. Most bulk selenides read about 0.7, as did Ge₂Sb₂Te₅, the best-measured film, while one laboratory's films and two Te-rich glasses mostly read high. It followed the changes among bulk Ge–Ga–Se glasses, but among like tellurides it did worse than assuming none. Other temperatures are unchecked, and many such glasses soften or crystallise below 600 K.", "at_300_k_w_per_m_k": 0.178, "along_x_y_and_z_at_300_k_w_per_m_k": [0.167, 0.177, 0.19], "by_temperature_w_per_m_k": {"100 K": 0.156, "150 K": 0.168, "200 K": 0.173, "250 K": 0.176, "300 K": 0.178, "400 K": 0.18, "500 K": 0.181, "600 K": 0.181}}, "run_times": ["r²SCAN+rVV10 relaxation, perturbation theory and Allen–Feldman sums in our DFT code (100 atoms): 464 s on 16 vCPUs (AMD EPYC)."]}